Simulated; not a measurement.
{"formula": "Ca2Pt3Al4Ge", "space_group": "P-4m2", "property": "electric field gradients and quadrupole couplings", "method": {"name": "r²SCAN", "program": "dft", "known_error": "These runs use's own PAW data, which differ from the ground state's."}, "notes": ["The gradients are for atoms at rest. Vzz is the tensor's principal value of largest size. A coupling is the size of eQVzz/h, for the isotope's tabulated quadrupole moment Q (Stone, IAEA, INDC(NDS)-0833, 2021). A site's number counts its element's sites in the structure's order.", "Spin–orbit coupling is left out, which can move the gradients at and beside Pt. In our tests it moved some heavy elements' by next to nothing, and Bi's in Bi₂Se₃ by over half."], "caution": "Some of these results are doubtful; see the notes after them.", "values": {"sites": {"Ca": {"Vzz_1e21_V_per_m2": 1.59, "asymmetry": 0.54, "isotope": "43Ca", "quadrupole_coupling_size_MHz": 1.57, "highest_NQR_line_MHz": 0.326}, "Pt1": {"Vzz_1e21_V_per_m2": -7.26, "asymmetry": 0.0, "Vzz_axis": "along c"}, "Pt2": {"Vzz_1e21_V_per_m2": -10.7, "asymmetry": 0.35, "Vzz_axis": "along c (towards a neighbouring Al)"}, "Al1": {"Vzz_1e21_V_per_m2": 0.05, "asymmetry": 0.0, "isotope": "27Al", "quadrupole_coupling_size_MHz": 0.163, "highest_NQR_line_MHz": 0.049}, "Al2": {"Vzz_1e21_V_per_m2": 0.11, "asymmetry": 0.0, "isotope": "27Al", "quadrupole_coupling_size_MHz": 0.397, "highest_NQR_line_MHz": 0.119}, "Al3": {"Vzz_1e21_V_per_m2": 1.87, "asymmetry": 0.61, "isotope": "27Al", "quadrupole_coupling_size_MHz": 6.65, "highest_NQR_line_MHz": 1.88}, "Ge": {"Vzz_1e21_V_per_m2": -12.6, "asymmetry": 0.0, "isotope": "73Ge", "quadrupole_coupling_size_MHz": 59.8, "highest_NQR_line_MHz": 9.96}}}, "structure": {"cell": {"a": 4.235, "c": 10.55}, "sites": [["Ca", "2g", 0, 0.5, 0.2483], ["Pt", "1a", 0, 0, 0], ["Pt", "2g", 0, 0.5, 0.6294], ["Al", "1c", 0.5, 0.5, 0.5], ["Al", "1d", 0, 0, 0.5], ["Al", "2g", 0, 0.5, 0.8637], ["Ge", "1b", 0.5, 0.5, 0]], "relaxed_in": "r²SCAN", "starting_structure": "a calculated one from the Alexandria database"}, "ground_state": {"method": "r²SCAN", "program": "dft", "energy_above_hull_meV_per_atom": 89, "magnetic_order": "none"}, "notes_on_the_results": {"notes": ["At Pt1, a coarser mesh of k-points changes the gradient by 21%.", "By Löwdin's projections in the DFT code, Pt1's d orbitals hold 9.10 electrons, and dxy + dx²−y² − (dxz + dyz)/2 − dz² is 0.00, with z along the axis of Vzz; Pt2's d orbitals hold 9.10 electrons, and dxy + dx²−y² − (dxz + dyz)/2 − dz² is +0.04, with z along the axis of Vzz. These counts move charge from anions to cations, so they compare only between sites with like neighbours, and to about 0.03 electron. A positive imbalance makes Vzz more positive, but uneven p orbitals, which aren't counted, often outweigh it.", "The gradient at Pt1 and Pt2 is what is left of large parts that cancel.", "At Ca, Al1, Al2, Al3 and Ge, a coarser mesh of k-points may change the gradient by up to a quarter, or by 0.04 × 10²¹ V/m² where it is small.", "We haven't compared a gradient at Pt1 and Pt2 with measurement, so the known error doesn't cover it."]}, "run_times": {"this_property": ["r²SCAN single point with electric field gradients (10 atoms, 2,250 k-points): 3.4 min on 4 vCPUs (Intel Xeon).", "r²SCAN single point with electric field gradients on a coarser k-mesh as a check (10 atoms, 968 k-points): 52 s on 4 vCPUs (Intel Xeon).", "r²SCAN single point (10 atoms, 486 k-points): 35 s on 4 vCPUs (AMD EPYC).", "Together these used 19 vCPU-minutes."]}}